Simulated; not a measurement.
{"formula": "K2Ag2TeO6", "space_group": "C2/m", "property": "magnetic ground state among collinear orders", "method": {"name": "r²SCAN", "program": "dft", "known_error": "On insulators without a U in our tests, it told rightly whether a magnet has a net moment or is an antiferromagnet in 124 of 135, missed measured ordered moments by 0.4 μB on average, and gave an order to 9 of 22 that really have none. Its competing phases and elements may have used any of our builds. Put on one zero, their energies agreed within 0.13 meV per atom in nine of ten, but about one magnetic run in fifty ended in another state."}, "notes": ["The moments are spins alone, and a site's is that within a sphere whose radius is about 0.4 of its atom's shortest bond.", "A label such as O1 counts that element's sites, in the structure's order.", "The values with spin–orbit coupling rest on a further run, with no atom moved and the spins started along c. All the others leave it out."], "caution": "Some of these results are doubtful; see the notes after them.", "values": {"magnetic_order": "antiferromagnetic", "kind_of_order_is_decided_in_this_method": true, "net_moment_μB_per_formula_unit": 0.0, "site_moments_μB": {"Ag": [0.36, -0.36], "O1": [0.18, -0.18], "O2": [0.13, -0.13]}, "with_spin_orbit": {"sizes_of_spin_moments_μB": {"Ag": 0.36, "O": 0.14}}, "without_it_on_the_same_k_points": {"sizes_of_spin_moments_μB": {"Ag": 0.36, "O": 0.14}}, "list_of_orders": [{"order": "the ground state's order (spins opposed in none of the Ag–Ag pairs at 3.15 Å, half at 3.42 Å and none at 6.66 Å)", "energy_meV_per_magnetic_atom": -55}, {"order": "spins opposed in none of the Ag–Ag pairs at 3.15 Å, half at 3.42 Å and all at 6.66 Å", "energy_meV_per_magnetic_atom": -55}, {"order": "spins opposed in all of the Ag–Ag pairs at 3.15 Å, all at 3.42 Å and none at 6.66 Å", "energy_meV_per_magnetic_atom": -48}, {"order": "spins opposed in all of the Ag–Ag pairs at 3.15 Å, all at 3.42 Å and all at 6.66 Å", "energy_meV_per_magnetic_atom": -48}, {"order": "parallel spins", "energy_meV_per_magnetic_atom": 0}]}, "structure": {"cell": {"a": 6.108, "b": 9.359, "c": 6.654, "beta": 113.81}, "sites": [["K", "4g", 0, 0.1846, 0], ["Ag", "4h", 0, 0.3327, 0.5], ["Te", "2c", 0, 0, 0.5], ["O", "4i", 0.223, 0, 0.3482], ["O", "8j", 0.1865, 0.148, 0.6951]], "relaxed_in": "r²SCAN", "starting_structure": "a calculated one, made by putting other elements into a structure from the Materials Project or the Crystallography Open Database and relaxing it with the learned potential PET-OMat"}, "ground_state": {"method": "r²SCAN", "program": "dft", "energy_above_hull_meV_per_atom": 19}, "notes_on_the_results": {"notes": ["By their coarse meshes of k-points, the list's energies can be several meV off.", "Spins are parallel out to 3.13 Å, and opposed in half of the Ag–Ag pairs at 3.42 Å. The spins form (110) layers 1.6 to 3.2 Å apart, two up and two down.", "This is the lowest state found from 13 collinear starts. The list's distances and energies, per Ag, are from rougher runs with fewer k-points, on the structure relaxed from parallel spins. With the two compared states relaxed and with the full k-points, this state lies 56 meV per Ag below parallel spins. The list leaves out further states, from −44 up. In the list, the state at 0 is a metal.", "Without a U, the gap in r²SCAN of a compound with moments on an open d shell can be several times too narrow."]}}